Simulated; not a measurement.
{"formula": "Mg4P6N12S", "space_group": "I-43m", "property": "point defect", "of": {"defect": "interstitial S"}, "method": {"name": "HSE06 supercell at one k-point, with the atoms held where r²SCAN left them after a search in PBEsol, and corrected for its size", "program": "VASP 6.6.1, with our DFT code for the band gap and the permittivities, and pydefect 0.10.1 for the correction", "known_error": "This sort of defect wasn't checked systematically, but donors' levels deeper than 0.1 eV were 0.3 eV from measured ones on average, and anion vacancies' 0.5 eV."}, "notes": ["VASP then ran HSE06 on six of the defect's structures and on the perfect cell, with the atoms held. Those are the states that were stable in r²SCAN or might become so, and the hybrid hasn't tested any other charge. The valence-band top is the perfect cell's highest level, moved by r²SCAN's step from its k-point to the true top, and the gap of 6.4 eV is HSE06's by our DFT code.", "Each charge's spin was chosen at a k-point that splits degenerate levels, and in PBEsol unless another came close there, so a higher one may be the true one. Only its likeliest places were calculated, so a lower one may have been missed. Only the nearest neighbours are listed, so longer bonds may be left out.", "The remaining notes are on the crystal's structure and ground state.", "The gap in r²SCAN is typically 20 to 30% too narrow, by our tests."], "caution": "Some of these results are doubtful; see the notes after them.", "structure": {"cell": {"a": 8.285}, "sites": [["Mg", "8c", 0.1713, 0.1713, 0.1713], ["P", "12d", 0.25, 0.5, 0], ["N", "24g", 0.1428, 0.1428, 0.4173], ["S", "2a", 0, 0, 0]], "relaxed_in": "r²SCAN", "starting_structure": "a measured one from the Crystallography Open Database"}, "values": {"host_band_gap_eV": 6.35, "stable_charges": [1, 0, -1, -2], "transition_levels": [{"charges": "+1/0", "above_valence_band_eV": 0.94, "below_conduction_band_eV": 5.41}, {"charges": "0/-1", "above_valence_band_eV": 4.53, "below_conduction_band_eV": 1.82}, {"charges": "-1/-2", "above_valence_band_eV": 4.81, "below_conduction_band_eV": 1.55}]}, "ground_state": {"method": "r²SCAN", "program": "our DFT code", "energy_above_hull_meV_per_atom": 0, "magnetic_order": "none"}, "notes_on_the_results": {"notes": ["Charges from +4 to −2 were calculated, in a supercell of 92 atoms whose images lie 11.7 Å apart. There, at one mean-value k-point, away from Γ, VASP relaxed 34 defect structures with PBEsol, and then, with r²SCAN, the best at each charge that the defect held. A relaxation stops, often at its first step in the second functional, once it is predicted to gain under 4 meV more in the first or 8 meV in the second, and that gain is counted. One that runs out of steps may have up to 50 meV left. The size correction (after Kumagai and Oba) uses a static permittivity of 7.4.", "As the Fermi level rises through the gap, the defect's charge goes from +1 to 0, then −1, then −2. (+1/0) lies 0.94 eV above the valence-band top and 5.41 eV below the conduction-band bottom. (0/−1) lies 4.53 eV above the valence-band top and 1.82 eV below the conduction-band bottom. (−1/−2) lies 4.81 eV above the valence-band top and 1.55 eV below the conduction-band bottom.", "Counting from the valence-band top, the study from r²SCAN's energies, in the same gap, has (+1/0) at 1.05 eV; (0/−1) at 4.42 eV; (−1/−2) at 4.85 eV.", "At a charge of −2, it has 4 Mg at 2.42 Å, 1 S at 2.81 Å and 3 N at 2.83 Å, and one S atom has moved 0.7 Å away from it. At a charge of −1, with one unpaired electron and 90% of the atoms' spin on two S, it has 3 Mg at 2.29 to 2.44 Å and 1 S at 2.56 Å, and one S atom has moved 1.4 Å away from it. At a charge of 0, it has 1 S at 2.09 Å and 3 Mg at 2.35 to 2.51 Å, and one S atom has moved 1.2 Å away from it. At a charge of +1, with one unpaired electron and 82% of the atoms' spin on two S, it has 1 S at 2.00 Å and 1 Mg at 2.42 Å, and one S atom has moved 1.1 Å away from it.", "At a charge of −2, HSE06 leaves a force of 0.7 eV/Å, net of any in the perfect cell, on an atom, so that state might gain up to some tenths of an eV by relaxing.", "HSE06 often makes so wide a gap too narrow, by a few tenths of an eV or, in the widest, by over 2 eV, so levels may lie further from one edge or both than is given, and one just inside the true gap may be missed."]}, "run_times": {"this_property": ["Our DFT code, r²SCAN single point (23 atoms, 32 k-points): 11 s on 4 vCPUs (AMD EPYC).", "Our DFT code, HSE06 single point with band energies (23 atoms, 3×3×3 k-mesh, bands at 2 k-points): 33 s on 16 vCPUs (AMD EPYC).", "Our DFT code, r²SCAN single point with band energies (23 atoms, 4×4×4 k-mesh, bands at 4 k-points): 13 s on 4 vCPUs (AMD EPYC).", "Our DFT code, r²SCAN DFPT Γ-point phonons, permittivity and Born charges with their ground state (23 atoms, 32 k-points, further k-points of its own for the field's response): 92 s on 16 vCPUs (Intel Xeon).", "pydefect, finite-size charge corrections, 38 runs: 2 to 4 s each on 4 vCPUs, summing to 94 s.", "Its runs, timed or not, include those on the perfect crystal, and the semilocal search for the defect's structures."]}}